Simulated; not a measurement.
{"material": "amorphous Mo₅₀Nb₃₂Ni₁₈", "nominal_atomic_percent": {"Mo": 50.0, "Nb": 32.0, "Ni": 18.0}, "how_its_cells_were_made": "The learned potential PET-MAD-S 1.6 cooled 6 melts of about 100 atoms (starting temperature 2000 to 2200 K) at 16 to 18 K/ps, with its pressure corrected to DFT's, to 45% of their starting temperature, and then to 300 K in a few ps. VASP, in r²SCAN at one k-point, without spin, then relaxed each glass's atoms and volume at 0 K. So fast a quench leaves more disorder than a real glass has, and the composition may really crystallise or unmix.", "cell": "Number 5 of 6. One cell's values scatter about the glass's.", "atoms_in_the_cell": {"Mo": 50, "Nb": 32, "Ni": 18}, "structure": {"method": "A learned potential's quench, relaxed in r²SCAN by VASP.", "cubic_cell_side_angstrom": 11.648, "positions_angstrom": {"Mo": [[0.48, 9.38, 3.66], [11.56, 2.29, 5.09], [7.07, 8.55, 8.57], [7.32, 8.23, 5.71], [2.96, 10.27, 7.15], [3.7, 6.87, 1.4], [3.19, 9.33, 11.28], [3.73, 3.75, 1.97], [9.64, 10.98, 2.65], [2.24, 3.71, 6.38], [7.59, 3.52, 8.44], [7.77, 8.87, 2.63], [9.32, 7.31, 6.95], [5.83, 10.16, 10.24], [3.35, 5.69, 8.53], [10.26, 2.14, 2.82], [8.01, 5.03, 6.44], [5.7, 11.13, 2.64], [8.43, 3.93, 2.0], [1.33, 5.22, 1.17], [1.49, 0.76, 7.25], [3.25, 6.44, 6.08], [1.82, 11.39, 4.85], [0.14, 3.02, 7.85], [9.71, 9.05, 4.64], [3.99, 1.32, 6.62], [0.08, 7.18, 5.31], [8.67, 6.31, 1.05], [6.02, 2.07, 1.57], [8.82, 10.17, 6.9], [6.85, 2.26, 6.05], [0.61, 0.35, 2.76], [5.42, 9.05, 1.09], [9.68, 9.67, 0.37], [4.61, 11.52, 0.31], [7.5, 11.22, 0.88], [2.62, 2.29, 4.39], [3.54, 11.61, 9.31], [10.48, 7.89, 2.38], [5.5, 4.32, 9.59], [9.86, 9.0, 9.26], [5.21, 1.87, 4.1], [5.11, 3.96, 6.65], [10.11, 4.72, 8.86], [9.82, 2.22, 9.75], [7.64, 8.33, 11.39], [0.42, 9.97, 0.85], [0.84, 4.51, 10.03], [3.28, 4.83, 11.11], [5.51, 1.59, 8.58]], "Nb": [[2.82, 9.86, 2.38], [6.94, 1.8, 10.67], [3.03, 2.99, 8.67], [1.0, 1.47, 9.87], [1.99, 7.16, 10.47], [8.35, 11.02, 9.79], [4.04, 8.54, 8.76], [8.68, 6.33, 4.14], [4.9, 8.27, 3.81], [10.61, 3.86, 0.25], [1.22, 9.96, 9.42], [10.85, 6.91, 11.4], [10.88, 5.03, 2.93], [9.14, 0.96, 5.33], [1.99, 6.97, 3.42], [6.6, 4.08, 3.89], [7.19, 10.79, 4.61], [0.02, 9.48, 6.78], [6.05, 10.77, 7.45], [3.94, 5.01, 4.08], [10.74, 4.82, 5.93], [11.1, 0.98, 0.55], [6.03, 4.59, 0.48], [3.19, 1.09, 2.22], [4.03, 2.29, 11.17], [11.37, 7.12, 8.58], [10.61, 0.29, 7.87], [8.25, 6.32, 9.66], [4.38, 10.86, 4.87], [6.0, 6.31, 7.67], [6.27, 6.52, 2.31], [5.31, 7.04, 10.72]], "Ni": [[8.05, 1.01, 7.95], [9.45, 2.8, 6.96], [8.72, 1.81, 0.7], [1.32, 7.85, 1.22], [1.88, 7.88, 7.56], [2.54, 8.78, 5.17], [1.3, 4.69, 4.31], [1.04, 5.52, 7.45], [4.92, 8.51, 6.33], [10.85, 11.21, 10.26], [9.0, 3.45, 4.57], [8.26, 4.08, 10.93], [1.68, 2.75, 0.32], [5.89, 6.24, 5.13], [7.81, 1.39, 3.2], [0.96, 3.02, 2.55], [2.02, 0.12, 0.1], [11.05, 11.27, 5.16]]}}, "density": {"method": "The volume that VASP's r²SCAN gave after the learned potential's quench.", "known_error": "Against 31 measured amorphous metals it was 3% high on average, and its root-mean-square error in a change was 9%.", "g_per_cm3": 9.28}, "resistivity": {"method": "Calculated by the Kubo–Greenwood formula, in r²SCAN without spin, by our plane-wave PAW DFT code, at 500 eV on a shifted 3×3×3 mesh. The formula's delta function is broadened to a half-width of 0.1 eV at 1/e of its height. The conductivity is averaged over the axes. The structure is VASP's relaxed one, with no thermal motion, so the temperature enters only by the Fermi function. Spin–orbit coupling, localisation beyond the cell, and a real sample's impurities, voids and surfaces are left out.", "known_error": "It narrowly missed our bar on 93 measured amorphous metals with under 40% of Mn, Fe and Co. It was about 10% low on average, and the root-mean-square error of the logarithm was 26% (32% among films), against 53% for one constant. By a split made afterwards, the 71 that are based on transition metals give 21% against 28%, with 83% of clearly different pairs in the right order, where our bar is 85%. All ten that measure over 300 µΩ cm came out at 0.4 to 0.7 of that. Only one of the 93 held nitrogen, and none was a boride or phosphide of an early transition metal.", "at_300_k_microohm_cm": 123.0, "at_other_broadenings_microohm_cm": {"0.05 eV": 124.0, "0.2 eV": 118.0, "0.4 eV": 111.0}, "notes_on_the_results": {"cautions": ["Among the checked alloys that were calculated at 100 to 200 µΩ cm, one constant did as well as this method (22%), so a small difference from another such alloy may not be real."]}}, "density_of_states": {"method": "Our sums over the same levels, in r²SCAN without spin, by our plane-wave PAW DFT code, each broadened by exp(−x²/s²) with s = 0.15 eV, and counting both spins.", "known_error": "It wasn't checked against measurements. A measured Sommerfeld coefficient is larger than the bare one, by the electrons' coupling to vibrations and spins.", "at_the_fermi_level_per_ev_and_atom": 0.86}, "run_times": ["r²SCAN ground state and Kubo–Greenwood sums in our DFT code (100 atoms): 372 s on 16 vCPUs (AMD EPYC)."]}